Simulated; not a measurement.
{"material": "amorphous Ca₀.₇Nb₀.₃O₁.₄₅ on InGaP₂", "family": "amorphous insulators on silicon, germanium and other cubic channels", "design": {"channel": "InGaP2", "host": "Ca", "guest": "Nb", "share": 0.3, "nitrogen": 0}, "what": "one periodic stack of amorphous Ca₀.₇Nb₀.₃O₁.₄₅ and InGaP₂(001), with two interfaces", "formula": "Ca38Ga24In24Nb16O90P40", "method": "A stack is periodic, with two abrupt interfaces on InGaP₂(001), and has no native oxide, interlayer, hydrogen or fixed charge. Both of the channel's faces end in Ga and In. The insulator has just enough extra anions to take the electrons of the faces' cut bonds. The channel is an unstrained, ordered cell of eight atoms, and not a random alloy. The insulator was melted and quenched between the faces by the learned potential PET-MAD, with every mass set to 25 u, under restraints that keep the channel whole, its back bonds free of anions, the anions apart and the film unpolarised. Then r²SCAN relaxed it for up to about eight steps at one k-point, with the channel's inner planes held, and lined up the two sides by the potentials at their atoms. The insulator's edges are medians over 6 cells of the glass alone, which PET-MAD quenched and r²SCAN relaxed. They are from PBE0 with 1/ε∞ of exact exchange, in one snapshot of PET-MAD's zero-point and 300 K vibrations. The channel's edges are HSE06's at r²SCAN's lattice, with the valence edge raised as spin–orbit coupling raises r²SCAN's. The code is our DFT code, but for the channel's lattice and spin–orbit shift and the glass's ε∞, which are VASP's.", "check_against_measurements": {"summary": "This method failed its check, against internal photoemission from one group on 12 channels and photoemission from seven groups on silicon. Between channels, a change in the insulator's conduction edge over the channel's valence edge was 0.68 eV off (root mean square), where 0.5 was allowed and predicting no change gives 0.70. A change of insulator was 0.69 eV off for electrons, against 0.64, and 0.87 for holes, against 0.92. Without silica, both were about twice as far off as predicting no change. Against internal photoemission, the conduction edges of insulators other than silica lay 0.5 eV too low on silicon, on average, and 0.5 eV too high on germanium. Barriers for holes were 0.7 eV too high on average, and Al₂O₃'s and HfO₂'s on silicon 0.9 to 2.3 eV too high. Nine of the alloy channels weren't compared, SiGe among them. The channel's gap, which the barrier for electrons subtracts, is unchecked, as are the density, the permittivity and the bonds.", "properties": {}}, "caveats": ["The potential feels no long-range field, and it sets where the ions near the interface end up, and so the interface's dipole. Melting eight pairs again in r²SCAN moved their mean barriers by up to 0.7 eV, and the standard errors leave that out.", "A stack has a gap if r²SCAN gives it over 0.3 eV at its one k-point. The others are averaged in, and the mean is unsound if they are the majority.", "By our own rule, a cell is partly crystallised if its cations' strongest Bragg peak is over half a perfect crystal's. Glassy ones have 0.15 to 0.4 of it, and some lie between.", "The hybrid's gaps of these glasses can miss those of real films by about 2 eV either way. Silica's is 9.9 eV against a measured 8.9 (Afanas'ev and Stesmans, 2000)."], "this_stack": {"electron_barrier_ev": 1.328, "hole_barrier_ev": 2.834, "r2scan_gap_at_one_k_point_ev": 2.087}, "mean_of_all_stacks": {"electron_barrier_ev": 1.477, "hole_barrier_ev": 2.686, "percent_with_a_gap": 100.0}, "partly_crystallised": false, "strongest_bragg_peak_of_the_cations": 0.211, "mean_atom_of_the_channel_faces": {"bonds_to_insulator_anions": 2.125, "bonds_to_insulator_cations": 0.25, "bonds_along_the_face": 0.0, "share_with_under_four_bonds": 0.0}, "largest_force_left_ev_angstrom": 0.166, "quench_ps": 13.8, "structure_from_learned_potential": {"lattice_angstrom": [[11.355, 0.0, 0.0], [0.0, 11.355, 0.0], [0.0, 0.0, 35.425]], "sites_fractional": [["Ga", 0.0296, 0.007, 0.4044], ["In", 0.2394, 0.2397, 0.4047], ["Ga", 0.9902, 0.4817, 0.3958], ["In", 0.1897, 0.7045, 0.3995], ["Ga", 0.551, 0.0396, 0.4076], ["In", 0.7723, 0.2674, 0.3964], ["Ga", 0.4994, 0.529, 0.4097], ["In", 0.7501, 0.7464, 0.3985], ["P", 0.1178, 0.3645, 0.3591], ["P", 0.4015, 0.1341, 0.3668], ["P", 0.1075, 0.8685, 0.3598], ["P", 0.3796, 0.6328, 0.3647], ["P", 0.6082, 0.3842, 0.3656], ["P", 0.9023, 0.1268, 0.3617], ["P", 0.6211, 0.8854, 0.3626], ["P", 0.8864, 0.624, 0.3589], ["Ga", 0.0028, 0.2489, 0.3188], ["In", 0.2577, 0.002, 0.3247], ["Ga", 0.9974, 0.7502, 0.3187], ["In", 0.254, 0.5007, 0.3219], ["Ga", 0.5033, 0.2551, 0.3227], ["In", 0.7579, 0.0055, 0.3215], ["Ga", 0.4989, 0.755, 0.3226], ["In", 0.7447, 0.498, 0.3213], ["P", 0.1144, 0.125, 0.2805], ["P", 0.3856, 0.375, 0.2805], ["P", 0.1144, 0.625, 0.2805], ["P", 0.3856, 0.875, 0.2805], ["P", 0.6144, 0.125, 0.2805], ["P", 0.8856, 0.375, 0.2805], ["P", 0.6144, 0.625, 0.2805], ["P", 0.8856, 0.875, 0.2805], ["Ga", 0.0, 0.0, 0.2404], ["In", 0.25, 0.25, 0.2404], ["Ga", 0.0, 0.5, 0.2404], ["In", 0.25, 0.75, 0.2404], ["Ga", 0.5, 0.0, 0.2404], ["In", 0.75, 0.25, 0.2404], ["Ga", 0.5, 0.5, 0.2404], ["In", 0.75, 0.75, 0.2404], ["P", 0.1144, 0.375, 0.2003], ["P", 0.3856, 0.125, 0.2003], ["P", 0.1144, 0.875, 0.2003], ["P", 0.3856, 0.625, 0.2003], ["P", 0.6144, 0.375, 0.2003], ["P", 0.8856, 0.125, 0.2003], ["P", 0.6144, 0.875, 0.2003], ["P", 0.8856, 0.625, 0.2003], ["Ga", 0.0, 0.25, 0.1603], ["In", 0.25, 0.0, 0.1603], ["Ga", 0.0, 0.75, 0.1603], ["In", 0.25, 0.5, 0.1603], ["Ga", 0.5, 0.25, 0.1603], ["In", 0.75, 0.0, 0.1603], ["Ga", 0.5, 0.75, 0.1603], ["In", 0.75, 0.5, 0.1603], ["P", 0.1144, 0.125, 0.1202], ["P", 0.3856, 0.375, 0.1202], ["P", 0.1144, 0.625, 0.1202], ["P", 0.3856, 0.875, 0.1202], ["P", 0.6144, 0.125, 0.1202], ["P", 0.8856, 0.375, 0.1202], ["P", 0.6144, 0.625, 0.1202], ["P", 0.8856, 0.875, 0.1202], ["Ga", 0.0017, 0.9975, 0.0794], ["In", 0.2515, 0.2473, 0.0796], ["Ga", 0.0022, 0.4961, 0.0779], ["In", 0.2502, 0.7447, 0.0797], ["Ga", 0.5074, 0.9966, 0.0815], ["In", 0.7536, 0.251, 0.078], ["Ga", 0.501, 0.5033, 0.0807], ["In", 0.7511, 0.7504, 0.0786], ["P", 0.1205, 0.3683, 0.0353], ["P", 0.3988, 0.1228, 0.0432], ["P", 0.1222, 0.875, 0.0397], ["P", 0.3871, 0.6259, 0.0381], ["P", 0.6276, 0.3973, 0.0416], ["P", 0.8902, 0.1195, 0.0376], ["P", 0.6191, 0.883, 0.0385], ["P", 0.8868, 0.623, 0.037], ["Ga", 0.0413, 0.2049, 0.9986], ["In", 0.287, 0.9809, 0.0029], ["Ga", 0.9877, 0.7692, 0.0018], ["In", 0.2908, 0.4649, 0.9998], ["Ga", 0.5129, 0.2599, 0.0095], ["In", 0.7504, 0.0072, 0.9937], ["Ga", 0.4961, 0.7646, 0.9988], ["In", 0.7284, 0.545, 0.9921], ["O", 0.3954, 0.8854, 0.8606], ["Ca", 0.7743, 0.5646, 0.4639], ["Ca", 0.2737, 0.822, 0.6264], ["Ca", 0.7741, 0.9815, 0.4702], ["O", 0.0304, 0.0869, 0.8659], ["O", 0.5274, 0.5221, 0.5639], ["O", 0.7537, 0.4002, 0.7493], ["Ca", 0.3484, 0.9649, 0.8014], ["Ca", 0.1183, 0.6207, 0.5725], ["O", 0.169, 0.0758, 0.4209], ["O", 0.1187, 0.8827, 0.5906], ["O", 0.7556, 0.2277, 0.9004], ["O", 0.1978, 0.7825, 0.4508], ["O", 0.4645, 0.5365, 0.7403], ["Ca", 0.3501, 0.3165, 0.9175], ["Ca", 0.8922, 0.4926, 0.6161], ["Ca", 0.4879, 0.0531, 0.5392], ["O", 0.41, 0.3422, 0.9778], ["O", 0.0774, 0.7336, 0.7347], ["Ca", 0.1132, 0.1276, 0.4812], ["Nb", 0.6592, 0.0154, 0.8033], ["O", 0.1309, 0.1254, 0.5754], ["Ca", 0.9035, 0.356, 0.9155], ["O", 0.8858, 0.8281, 0.5462], ["O", 0.4363, 0.3802, 0.666], ["O", 0.9808, 0.222, 0.9511], ["O", 0.3025, 0.6488, 0.5963], ["O", 0.5402, 0.3854, 0.8988], ["Ca", 0.7178, 0.1799, 0.5775], ["Ca", 0.5151, 0.7094, 0.7701], ["O", 0.1939, 0.1119, 0.8079], ["Nb", 0.0683, 0.894, 0.7123], ["Nb", 0.6866, 0.4948, 0.5538], ["Ca", 0.8055, 0.0379, 0.712], ["O", 0.1896, 0.9071, 0.681], ["Nb", 0.1565, 0.3102, 0.5662], ["Ca", 0.0288, 0.9834, 0.8139], ["O", 0.055, 0.0209, 0.7454], ["O", 0.9215, 0.4647, 0.6832], ["O", 0.5336, 0.2292, 0.5171], ["O", 0.8148, 0.0094, 0.6042], ["O", 0.7367, 0.4287, 0.5077], ["O", 0.8653, 0.2159, 0.696], ["O", 0.7006, 0.111, 0.7608], ["Ca", 0.0671, 0.5989, 0.6816], ["O", 0.0069, 0.6586, 0.6278], ["O", 0.72, 0.4173, 0.9478], ["Ca", 0.7734, 0.7734, 0.8334], ["O", 0.3983, 0.7661, 0.5016], ["O", 0.0605, 0.2732, 0.5231], ["O", 0.2435, 0.5327, 0.694], ["Nb", 0.3695, 0.4463, 0.7088], ["Nb", 0.1051, 0.6997, 0.788], ["Ca", 0.2775, 0.6287, 0.4825], ["Ca", 0.3761, 0.4663, 0.6007], ["O", 0.4371, 0.6599, 0.899], ["O", 0.9618, 0.6905, 0.8109], ["Nb", 0.8908, 0.3529, 0.7197], ["O", 0.1652, 0.554, 0.7987], ["O", 0.6376, 0.0564, 0.8547], ["Ca", 0.4473, 0.7298, 0.5607], ["O", 0.6699, 0.654, 0.5146], ["Nb", 0.6299, 0.2745, 0.9291], ["O", 0.8772, 0.4044, 0.4268], ["Ca", 0.612, 0.5785, 0.9147], ["O", 0.6512, 0.8925, 0.517], ["O", 0.7401, 0.3801, 0.5881], ["O", 0.1583, 0.097, 0.9837], ["O", 0.6384, 0.9519, 0.6941], ["O", 0.0996, 0.9491, 0.5168], ["O", 0.8822, 0.8634, 0.9755], ["Ca", 0.3187, 0.9245, 0.4678], ["O", 0.791, 0.6086, 0.5742], ["O", 0.3517, 0.9245, 0.5755], ["O", 0.2298, 0.4949, 0.9417], ["O", 0.1934, 0.695, 0.8817], ["O", 0.0203, 0.3355, 0.7503], ["O", 0.2974, 0.0662, 0.5151], ["Ca", 0.9991, 0.4863, 0.8344], ["O", 0.0604, 0.3243, 0.8593], ["O", 0.7141, 0.9609, 0.9369], ["O", 0.5041, 0.1665, 0.9128], ["O", 0.8056, 0.7706, 0.4538], ["Ca", 0.9407, 0.8432, 0.616], ["O", 0.7952, 0.1164, 0.519], ["O", 0.4081, 0.8764, 0.9713], ["O", 0.2508, 0.4172, 0.5374], ["Nb", 0.7285, 0.7783, 0.5461], ["O", 0.9328, 0.8949, 0.6849], ["Nb", 0.3531, 0.728, 0.8633], ["O", 0.9607, 0.9869, 0.4499], ["Ca", 0.0191, 0.7928, 0.4836], ["O", 0.4182, 0.8723, 0.7445], ["Ca", 0.3564, 0.4514, 0.803], ["Ca", 0.508, 0.2216, 0.8499], ["Ca", 0.8223, 0.05, 0.8791], ["Ca", 0.5269, 0.9613, 0.9101], ["O", 0.6193, 0.8594, 0.7965], ["Ca", 0.9337, 0.0312, 0.5529], ["Ca", 0.387, 0.3371, 0.494], ["O", 0.4953, 0.0954, 0.7971], ["Nb", 0.2055, 0.9893, 0.5566], ["Nb", 0.1677, 0.2034, 0.8551], ["O", 0.5522, 0.1075, 0.6007], ["O", 0.8248, 0.9704, 0.8164], ["O", 0.4207, 0.4936, 0.4526], ["O", 0.0772, 0.7011, 0.9615], ["O", 0.2895, 0.2846, 0.6001], ["O", 0.0643, 0.4193, 0.5919], ["O", 0.8114, 0.6465, 0.9416], ["Ca", 0.6936, 0.2467, 0.4869], ["O", 0.4352, 0.9019, 0.6561], ["O", 0.6265, 0.6231, 0.4242], ["Ca", 0.0783, 0.0633, 0.9282], ["O", 0.2283, 0.1615, 0.9017], ["Nb", 0.6957, 0.4529, 0.7975], ["O", 0.8989, 0.8504, 0.8892], ["O", 0.6753, 0.1344, 0.4288], ["O", 0.3286, 0.3294, 0.7459], ["O", 0.0068, 0.5302, 0.8992], ["O", 0.2194, 0.2968, 0.4589], ["O", 0.3934, 0.6519, 0.8185], ["Ca", 0.1673, 0.204, 0.7523], ["Ca", 0.4158, 0.1858, 0.637], ["O", 0.4357, 0.1164, 0.7032], ["O", 0.1798, 0.8327, 0.8058], ["Nb", 0.7958, 0.8019, 0.9262], ["Nb", 0.4762, 0.9567, 0.7023], ["O", 0.5559, 0.3662, 0.8037], ["O", 0.6722, 0.6118, 0.7998], ["O", 0.506, 0.9495, 0.4469], ["O", 0.63, 0.1917, 0.9784], ["Nb", 0.1266, 0.6077, 0.9224], ["Ca", 0.5308, 0.2215, 0.7512], ["Ca", 0.5657, 0.7695, 0.4706], ["O", 0.3113, 0.3032, 0.8461], ["Ca", 0.0849, 0.4325, 0.4837], ["O", 0.807, 0.4272, 0.8332], ["O", 0.5925, 0.6612, 0.9731], ["O", 0.6306, 0.7912, 0.588], ["Ca", 0.6346, 0.9488, 0.6255], ["O", 0.0922, 0.6167, 0.5098], ["O", 0.0954, 0.5629, 0.4258], ["O", 0.6729, 0.7674, 0.8907]]}, "structure_after_r2scan": {"lattice_angstrom": [[11.355, 0.0, 0.0], [0.0, 11.355, 0.0], [0.0, 0.0, 35.425]], "sites_fractional": [["Ga", 0.0205, 0.0065, 0.4029], ["In", 0.2297, 0.2354, 0.4058], ["Ga", 0.9875, 0.4821, 0.3955], ["In", 0.1816, 0.7053, 0.397], ["Ga", 0.5417, 0.0387, 0.4063], ["In", 0.7684, 0.2673, 0.3981], ["Ga", 0.49, 0.5264, 0.4098], ["In", 0.7409, 0.743, 0.3992], ["P", 0.114, 0.3625, 0.3591], ["P", 0.3951, 0.1367, 0.3667], ["P", 0.1026, 0.8707, 0.3582], ["P", 0.3756, 0.635, 0.3647], ["P", 0.6051, 0.3835, 0.3663], ["P", 0.8977, 0.1302, 0.3615], ["P", 0.6169, 0.8851, 0.3626], ["P", 0.8829, 0.6256, 0.3594], ["Ga", 0.0009, 0.2486, 0.3183], ["In", 0.2564, 0.0025, 0.3243], ["Ga", 0.9949, 0.7483, 0.3182], ["In", 0.2523, 0.4991, 0.3222], ["Ga", 0.5021, 0.2544, 0.3227], ["In", 0.7558, 0.004, 0.3217], ["Ga", 0.4976, 0.7539, 0.3225], ["In", 0.7431, 0.4964, 0.3217], ["P", 0.1144, 0.125, 0.2805], ["P", 0.3856, 0.375, 0.2805], ["P", 0.1144, 0.625, 0.2805], ["P", 0.3856, 0.875, 0.2805], ["P", 0.6144, 0.125, 0.2805], ["P", 0.8856, 0.375, 0.2805], ["P", 0.6144, 0.625, 0.2805], ["P", 0.8856, 0.875, 0.2805], ["Ga", 0.0, 0.0, 0.2404], ["In", 0.25, 0.25, 0.2404], ["Ga", 0.0, 0.5, 0.2404], ["In", 0.25, 0.75, 0.2404], ["Ga", 0.5, 0.0, 0.2404], ["In", 0.75, 0.25, 0.2404], ["Ga", 0.5, 0.5, 0.2404], ["In", 0.75, 0.75, 0.2404], ["P", 0.1144, 0.375, 0.2003], ["P", 0.3856, 0.125, 0.2003], ["P", 0.1144, 0.875, 0.2003], ["P", 0.3856, 0.625, 0.2003], ["P", 0.6144, 0.375, 0.2003], ["P", 0.8856, 0.125, 0.2003], ["P", 0.6144, 0.875, 0.2003], ["P", 0.8856, 0.625, 0.2003], ["Ga", 0.0, 0.25, 0.1603], ["In", 0.25, 0.0, 0.1603], ["Ga", 0.0, 0.75, 0.1603], ["In", 0.25, 0.5, 0.1603], ["Ga", 0.5, 0.25, 0.1603], ["In", 0.75, 0.0, 0.1603], ["Ga", 0.5, 0.75, 0.1603], ["In", 0.75, 0.5, 0.1603], ["P", 0.1144, 0.125, 0.1202], ["P", 0.3856, 0.375, 0.1202], ["P", 0.1144, 0.625, 0.1202], ["P", 0.3856, 0.875, 0.1202], ["P", 0.6144, 0.125, 0.1202], ["P", 0.8856, 0.375, 0.1202], ["P", 0.6144, 0.625, 0.1202], ["P", 0.8856, 0.875, 0.1202], ["Ga", 0.0001, 0.9972, 0.0787], ["In", 0.2501, 0.2485, 0.0802], ["Ga", 0.0015, 0.4964, 0.0786], ["In", 0.2488, 0.7458, 0.0789], ["Ga", 0.5047, 0.9975, 0.0816], ["In", 0.754, 0.2494, 0.078], ["Ga", 0.4998, 0.5035, 0.0808], ["In", 0.7504, 0.75, 0.0787], ["P", 0.1208, 0.3713, 0.0362], ["P", 0.3915, 0.1197, 0.0431], ["P", 0.1157, 0.8714, 0.0377], ["P", 0.387, 0.6251, 0.0371], ["P", 0.6222, 0.3926, 0.0417], ["P", 0.8861, 0.1165, 0.0362], ["P", 0.6156, 0.8823, 0.039], ["P", 0.8802, 0.6161, 0.0375], ["Ga", 0.0366, 0.2132, 0.9998], ["In", 0.2759, 0.9839, 0.0009], ["Ga", 0.9793, 0.7586, 0.0012], ["In", 0.2931, 0.4599, 0.9995], ["Ga", 0.5075, 0.2542, 0.0095], ["In", 0.7428, 0.0005, 0.9926], ["Ga", 0.4926, 0.7679, 0.9982], ["In", 0.7141, 0.544, 0.9931], ["O", 0.3807, 0.8716, 0.8622], ["Ca", 0.7588, 0.5646, 0.4657], ["Ca", 0.2323, 0.8165, 0.6244], ["Ca", 0.7554, 0.981, 0.4703], ["O", 0.0201, 0.0959, 0.8617], ["O", 0.4876, 0.5212, 0.5613], ["O", 0.8103, 0.4126, 0.7628], ["Ca", 0.3413, 0.9463, 0.8019], ["Ca", 0.0724, 0.6217, 0.5692], ["O", 0.1606, 0.0697, 0.4218], ["O", 0.0765, 0.8895, 0.5917], ["O", 0.7479, 0.2184, 0.9043], ["O", 0.1719, 0.7868, 0.4482], ["O", 0.4328, 0.5312, 0.7392], ["Ca", 0.342, 0.3179, 0.9152], ["Ca", 0.8529, 0.4897, 0.6161], ["Ca", 0.4485, 0.0433, 0.5377], ["O", 0.4097, 0.3364, 0.976], ["O", 0.0468, 0.7192, 0.7317], ["Ca", 0.0849, 0.1238, 0.4805], ["Nb", 0.6515, 0.9998, 0.8018], ["O", 0.1025, 0.1291, 0.5751], ["Ca", 0.8664, 0.3795, 0.9232], ["O", 0.8456, 0.8298, 0.5532], ["O", 0.4295, 0.3519, 0.6711], ["O", 0.9707, 0.251, 0.9543], ["O", 0.257, 0.6502, 0.5913], ["O", 0.5309, 0.3721, 0.8956], ["Ca", 0.662, 0.1838, 0.5755], ["Ca", 0.4979, 0.6931, 0.7707], ["O", 0.195, 0.0887, 0.8049], ["Nb", 0.035, 0.8807, 0.711], ["Nb", 0.6479, 0.4952, 0.5522], ["Ca", 0.7667, 0.0461, 0.7], ["O", 0.1581, 0.8994, 0.6802], ["Nb", 0.1211, 0.3118, 0.5654], ["Ca", 0.0158, 0.9747, 0.8131], ["O", 0.0372, 0.9962, 0.7471], ["O", 0.8986, 0.4549, 0.6807], ["O", 0.5059, 0.2228, 0.5201], ["O", 0.77, 0.014, 0.6108], ["O", 0.6989, 0.4262, 0.5066], ["O", 0.7601, 0.2413, 0.697], ["O", 0.6961, 0.0895, 0.759], ["Ca", 0.0503, 0.5809, 0.6776], ["O", 0.9735, 0.6548, 0.6276], ["O", 0.6864, 0.4102, 0.9504], ["Ca", 0.7575, 0.7585, 0.8343], ["O", 0.3705, 0.7664, 0.4976], ["O", 0.0324, 0.2735, 0.5213], ["O", 0.2335, 0.5175, 0.6813], ["Nb", 0.3471, 0.4352, 0.7069], ["Nb", 0.0808, 0.6921, 0.7854], ["Ca", 0.2463, 0.6284, 0.4785], ["Ca", 0.3317, 0.4731, 0.5982], ["O", 0.4208, 0.644, 0.9006], ["O", 0.9409, 0.6782, 0.8105], ["Nb", 0.8699, 0.3399, 0.7164], ["O", 0.1455, 0.549, 0.7945], ["O", 0.631, 0.0537, 0.852], ["Ca", 0.4057, 0.73, 0.5575], ["O", 0.6425, 0.6529, 0.5138], ["Nb", 0.6131, 0.2611, 0.9291], ["O", 0.8785, 0.4059, 0.4286], ["Ca", 0.5971, 0.565, 0.914], ["O", 0.6232, 0.8907, 0.5159], ["O", 0.6986, 0.3799, 0.5866], ["O", 0.1502, 0.105, 0.9813], ["O", 0.5808, 0.9793, 0.6945], ["O", 0.0501, 0.9519, 0.5184], ["O", 0.8645, 0.8437, 0.9758], ["Ca", 0.2965, 0.9289, 0.4622], ["O", 0.7498, 0.6082, 0.5753], ["O", 0.3096, 0.9164, 0.5736], ["O", 0.2318, 0.4887, 0.9417], ["O", 0.18, 0.6818, 0.8819], ["O", 0.0059, 0.2615, 0.7251], ["O", 0.2597, 0.0551, 0.5132], ["Ca", 0.9816, 0.4823, 0.8352], ["O", 0.0734, 0.3185, 0.8257], ["O", 0.7051, 0.9497, 0.9361], ["O", 0.491, 0.1539, 0.9111], ["O", 0.7941, 0.7692, 0.4548], ["Ca", 0.9016, 0.8377, 0.6181], ["O", 0.7636, 0.1141, 0.5207], ["O", 0.404, 0.8792, 0.9704], ["O", 0.222, 0.4153, 0.5377], ["Nb", 0.6915, 0.7772, 0.5474], ["O", 0.8977, 0.8958, 0.6841], ["Nb", 0.3397, 0.7137, 0.8643], ["O", 0.9418, 0.9889, 0.4469], ["Ca", 0.9944, 0.7957, 0.4788], ["O", 0.3921, 0.8511, 0.7442], ["Ca", 0.3239, 0.442, 0.799], ["Ca", 0.5028, 0.2131, 0.8468], ["Ca", 0.8079, 0.0384, 0.8792], ["Ca", 0.5143, 0.9473, 0.9122], ["O", 0.6023, 0.8448, 0.7968], ["Ca", 0.8928, 0.0328, 0.5585], ["Ca", 0.3643, 0.3411, 0.4951], ["O", 0.4872, 0.0787, 0.7939], ["Nb", 0.1646, 0.9869, 0.5556], ["Nb", 0.1634, 0.2015, 0.8452], ["O", 0.5015, 0.1016, 0.5996], ["O", 0.8126, 0.9518, 0.8174], ["O", 0.4062, 0.4899, 0.4518], ["O", 0.0648, 0.6813, 0.9618], ["O", 0.249, 0.293, 0.6025], ["O", 0.023, 0.4203, 0.589], ["O", 0.8029, 0.622, 0.9384], ["Ca", 0.6625, 0.2414, 0.487], ["O", 0.3977, 0.8817, 0.6558], ["O", 0.6161, 0.6219, 0.4247], ["Ca", 0.0639, 0.1038, 0.9254], ["O", 0.2009, 0.1978, 0.8971], ["Nb", 0.6991, 0.444, 0.8022], ["O", 0.8805, 0.8324, 0.8892], ["O", 0.6648, 0.1337, 0.429], ["O", 0.2927, 0.3288, 0.744], ["O", 0.0108, 0.4996, 0.8985], ["O", 0.2005, 0.2936, 0.4596], ["O", 0.3771, 0.6373, 0.8194], ["Ca", 0.1718, 0.1657, 0.7436], ["Ca", 0.3712, 0.1855, 0.6363], ["O", 0.3547, 0.097, 0.7075], ["O", 0.1611, 0.8191, 0.8045], ["Nb", 0.7812, 0.7835, 0.9267], ["Nb", 0.4217, 0.9462, 0.7021], ["O", 0.5695, 0.3425, 0.7975], ["O", 0.6561, 0.5982, 0.7994], ["O", 0.4886, 0.9518, 0.4455], ["O", 0.6182, 0.178, 0.9782], ["Nb", 0.1197, 0.5913, 0.9229], ["Ca", 0.5277, 0.1979, 0.747], ["Ca", 0.5416, 0.7678, 0.4688], ["O", 0.3153, 0.2891, 0.84], ["Ca", 0.0577, 0.4278, 0.4803], ["O", 0.7855, 0.436, 0.8457], ["O", 0.596, 0.6732, 0.9713], ["O", 0.584, 0.7917, 0.5868], ["Ca", 0.5858, 0.9477, 0.6254], ["O", 0.0574, 0.6157, 0.5059], ["O", 0.099, 0.5594, 0.4245], ["O", 0.655, 0.7562, 0.8916]]}, "definitions": "The barrier for holes is the channel's valence edge less the insulator's, and that for electrons is the insulator's conduction edge less the channel's. By our own rule, the glass's valence edge passes over one filled level for every 20 anions, which in oxides usually puts it 0.2 to 0.7 eV under the highest, and with nitrogen can put it further. Its conduction edge passes over up to as many empty levels that are spread over fewer than ten atoms.", "run_times": ["r²SCAN and HSE06 on the channel's crystal in our DFT code (8 atoms): 85 s on 16 vCPUs (Intel Xeon).", "melt, quench and vibrations of the glass with PET-MAD, 6 runs (98 atoms): 1,419 to 2,240 s each on 4 vCPUs (AMD EPYC).", "r²SCAN relaxation of the glass in our DFT code, 6 runs (98 atoms): 132 to 799 s each on 16 vCPUs (AMD EPYC, Intel Xeon).", "levels of the glass in our DFT code, once with HSE06 and twice with dielectric-dependent PBE0, 6 runs (98 atoms): 258 to 812 s each on 16 vCPUs (AMD EPYC, Intel Xeon).", "melt and quench of the insulator on the channel with PET-MAD, 10 runs (232 atoms): 438 to 1,785 s each on 16 vCPUs (AMD EPYC, Intel Xeon).", "r²SCAN relaxation of the stack in our DFT code, 10 runs (232 atoms): 177 to 424 s each on 16 vCPUs (AMD EPYC, Intel Xeon)."]}